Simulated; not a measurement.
{"formula": "LaCuSnTeSe2", "space_group": "Cmcm", "property": "Bader charges", "method": {"name": "r²SCAN+rVV10, with Bader's analysis of the density", "program": "our DFT code", "known_error": "In our tests on over 100 crystals, our DFT code's and VASP's mean charges of an element differed by 0.01 e in the median, and by about 0.3 e at most, in perchlorates, where our DFT code's match a calculation with all the electrons."}, "notes": ["A Bader charge is not an oxidation state: in a salt it's usually smaller, and in an alloy it also counts how the atoms share the space.", "Our own script averages the atoms' charges, and gives any maximum of the density on a bond between two like atoms of a non-metal or metalloid to those atoms.", "The values leave out spin–orbit coupling.", "The remaining notes are on the crystal's structure and ground state.", "r²SCAN+rVV10 puts Cu's and Ag's filled d levels too high, so such a compound's gap is typically 0.6 to 1.1 eV too narrow, and can close."], "structure": {"cell": {"a": 4.181, "b": 13.525, "c": 11.672}, "sites": [["La", "4a", 0, 0, 0], ["Cu", "4c", 0, 0.4705, 0.25], ["Sn", "4c", 0, 0.7825, 0.25], ["Te", "4c", 0, 0.0936, 0.25], ["Se", "8f", 0, 0.3594, 0.0836]], "relaxed_in": "r²SCAN+rVV10", "starting_structure": "a calculated one from the Open Quantum Materials Database"}, "values": {"mean_charges_e": {"La": 1.76, "Cu": 0.2, "Sn": 0.94, "Te": -0.86, "Se": -1.02}, "mean_basin_volumes_Å3": {"La": 22.0, "Cu": 15.1, "Sn": 24.9, "Te": 37.6, "Se": 32.7}}, "ground_state": {"method": "r²SCAN+rVV10", "program": "our DFT code", "energy_above_hull_meV_per_atom": 131, "magnetic_order": "none"}, "run_times": {"this_property": ["Our DFT code, r²SCAN+rVV10 single point with Bader charges (12 atoms, 108 k-points): 42 s on 4 vCPUs (AMD EPYC)."]}}